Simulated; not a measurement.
{"material": "amorphous Si₀.₈Al₀.₂O₁.₉ on monolayer WSe₂", "family": "amorphous insulators on monolayer channels", "design": {"channel": "WSe2", "host": "Si", "guest": "Al", "share": 0.2, "nitrogen": 0}, "what": "one periodic stack of amorphous Si₀.₈Al₀.₂O₁.₉ and monolayer WSe₂, with two interfaces", "formula": "Al10W12H8O99Se24Si40", "method": "A stack is periodic, with one perfect trigonal prismatic sheet of 12 formula units between the two faces of a film of the insulator. The film was melted and quenched alone by the learned potential PET-MAD, with every mass set to 25 u, and four hydrogens on each face, which extra anions balance (two H₂O in an oxide). Restraints kept it within 21 Å, the anions apart, and each hydrogen on an anion near its face. That potential, with D3's dispersion, laid the sheet on the film and set the stack's height. Then r²SCAN+rVV10 relaxed its atoms for up to about eight steps at Γ, and r²SCAN at one other k-point lined up the sheet and the film's middle by the potentials at their atoms. The insulator's edges are medians over 6 cells of the glass alone, which PET-MAD quenched and r²SCAN relaxed. They are from PBE0 with 1/ε∞ of exact exchange, in one snapshot of PET-MAD's zero-point and 300 K vibrations. The sheet is cut from the 2H crystal, as r²SCAN+rVV10 relaxes that. Its edges are the free sheet's in HSE06, each moved as spin–orbit coupling moves r²SCAN's. The code is our DFT code, but for the crystal, the spin–orbit shifts and the glass's ε∞, which are VASP's.", "check_against_measurements": {"summary": "This method failed its check, against 20 barriers for holes by photoemission on MoS₂ and WS₂ of one or more layers. A change of insulator was 1.31 eV off (root mean square), where 0.5 was allowed and predicting no change gives 1.28. The values were 1.0 eV off, and the worst, one each of TiO₂ and ZnO, 2.5 eV. Three changes of channel on silica were 0.95 eV off, against 0.57. Six conduction edges by internal photoemission were from 0.4 eV too low to 1.4 eV too high. These figures are from before hydrogen was tethered to the anions in the melt. The channel's gap, which the barrier for electrons subtracts, is unchecked, as are the density, the permittivity and the bonds.", "properties": {}}, "caveats": ["The barriers rest on the dipoles of the film's faces, which the potential and the assumed amount of hydrogen set, and the standard errors leave that out. The potential feels no long-range field, and nothing keeps a film unpolarised. So a stack's barriers are for the film's middle, between faces whose own can differ by 2 eV. An insulator that is grown on a sheet may meet it quite differently, and its screening of the sheet's gap isn't included.", "A stack has a gap if r²SCAN gives it over 0.3 eV at its one k-point. The others are averaged in, and the mean is unsound if they are the majority.", "By our own rule, a cell is partly crystallised if its cations' strongest Bragg peak is over half a perfect crystal's. Glassy ones have 0.15 to 0.4 of it, and some lie between.", "The hybrid's gaps of these glasses can miss those of real films by about 2 eV either way. Silica's is 9.9 eV against a measured 8.9 (Afanas'ev and Stesmans, 2000).", "The quick quench leaves defects in some films, such as molecules of water, or silicon with under four anions."], "against_photoemission": "This very pair wasn't compared. In the check's SiO₂ on multilayer WSe₂, the insulator's conduction edge over the channel's valence edge is 0.41 eV below one group's measured value. This design may miss by another amount.", "this_stack": {"electron_barrier_ev": 2.042, "hole_barrier_ev": 5.173, "r2scan_gap_at_one_k_point_ev": 2.296}, "mean_of_all_stacks": {"electron_barrier_ev": 1.92, "hole_barrier_ev": 5.294, "percent_with_a_gap": 100.0}, "partly_crystallised": false, "strongest_bragg_peak_of_the_cations": 0.196, "closest_pair_across_without_hydrogen": {"atoms": "Se–O", "angstrom": 3.07}, "hydrogens_on_no_anion": 0, "oxygens_with_two_or_more_hydrogens": 0, "silicons_with_under_four_anions": 0, "quench_ps": 13.8, "structure_from_learned_potential": {"lattice_angstrom": [[11.424, 0.0, 0.0], [-5.712, 9.894, 0.0], [0.0, 0.0, 28.49]], "sites_fractional": [["W", 0.1703, 0.6764, 0.0642], ["Se", 0.8355, 0.3427, 0.006], ["Se", 0.8354, 0.3411, 0.1228], ["W", 0.3358, 0.009, 0.0637], ["Se", 0.0024, 0.6768, 0.0074], ["Se", 0.0033, 0.6763, 0.1228], ["W", 0.168, 0.1747, 0.0634], ["Se", 0.8364, 0.8424, 0.0053], ["Se", 0.8346, 0.8431, 0.1223], ["W", 0.3352, 0.5092, 0.063], ["Se", 0.002, 0.176, 0.0051], ["Se", 0.0018, 0.1751, 0.1221], ["W", 0.5032, 0.8442, 0.0622], ["Se", 0.1679, 0.5093, 0.0054], ["Se", 0.1699, 0.5091, 0.1221], ["W", 0.5012, 0.3408, 0.064], ["Se", 0.1685, 0.0082, 0.0054], ["Se", 0.1699, 0.01, 0.1225], ["W", 0.6692, 0.6769, 0.0635], ["Se", 0.3357, 0.3416, 0.0051], ["Se", 0.3339, 0.342, 0.1213], ["W", 0.8353, 0.0091, 0.0634], ["Se", 0.5028, 0.6755, 0.0043], ["Se", 0.5017, 0.6781, 0.1201], ["W", 0.6688, 0.1749, 0.0639], ["Se", 0.3344, 0.8422, 0.0046], ["Se", 0.338, 0.8434, 0.1215], ["W", 0.8355, 0.5082, 0.0648], ["Se", 0.5026, 0.1756, 0.0054], ["Se", 0.502, 0.1749, 0.1224], ["W", 0.0024, 0.844, 0.0645], ["Se", 0.6692, 0.5078, 0.0065], ["Se", 0.6676, 0.5094, 0.1222], ["W", 0.0018, 0.342, 0.0639], ["Se", 0.6704, 0.0107, 0.0042], ["Se", 0.6683, 0.0077, 0.1216], ["O", 0.7447, 0.6603, 0.4708], ["O", 0.2301, 0.8631, 0.5547], ["O", 0.2222, 0.3528, 0.6383], ["O", 0.0993, 0.2525, 0.8235], ["O", 0.9731, 0.3573, 0.3346], ["Si", 0.1219, 0.2575, 0.4452], ["O", 0.7408, 0.6097, 0.9002], ["Si", 0.7176, 0.0894, 0.7824], ["O", 0.2509, 0.6185, 0.7029], ["O", 0.0564, 0.0082, 0.8522], ["O", 0.6107, 0.9115, 0.3135], ["Si", 0.1299, 0.1834, 0.5457], ["Si", 0.1935, 0.0367, 0.6805], ["O", 0.9717, 0.859, 0.7761], ["O", 0.5715, 0.6146, 0.2858], ["O", 0.2773, 0.3434, 0.5512], ["Al", 0.4633, 0.7761, 0.4469], ["O", 0.5384, 0.5421, 0.527], ["Al", 0.4556, 0.3822, 0.5485], ["O", 0.0293, 0.4017, 0.6631], ["O", 0.6849, 0.314, 0.5928], ["O", 0.7962, 0.9284, 0.2519], ["O", 0.9014, 0.3575, 0.5454], ["O", 0.7393, 0.7853, 0.5471], ["O", 0.588, 0.7698, 0.4776], ["O", 0.6516, 0.947, 0.8091], ["O", 0.6433, 0.4227, 0.4281], ["O", 0.8307, 0.5096, 0.6617], ["O", 0.9847, 0.9378, 0.4301], ["Si", 0.2605, 0.0021, 0.5791], ["O", 0.3238, 0.5935, 0.2635], ["Al", 0.3617, 0.3404, 0.6613], ["Si", 0.2944, 0.1644, 0.3878], ["O", 0.6561, 0.6646, 0.6312], ["O", 0.3506, 0.6035, 0.4301], ["O", 0.9631, 0.7365, 0.8555], ["Si", 0.8559, 0.5863, 0.8754], ["O", 0.51, 0.1451, 0.6732], ["O", 0.543, 0.7859, 0.2302], ["Si", 0.476, 0.8231, 0.3453], ["Si", 0.857, 0.5195, 0.7175], ["O", 0.0678, 0.2101, 0.3071], ["Si", 0.0894, 0.0808, 0.307], ["O", 0.8786, 0.15, 0.7743], ["Si", 0.698, 0.6274, 0.3164], ["O", 0.5027, 0.744, 0.6749], ["O", 0.7916, 0.8745, 0.7149], ["O", 0.6639, 0.723, 0.7957], ["O", 0.2253, 0.1277, 0.3363], ["O", 0.2491, 0.2461, 0.4231], ["O", 0.0692, 0.0031, 0.2579], ["Si", 0.5011, 0.0496, 0.7159], ["Si", 0.0448, 0.875, 0.8275], ["O", 0.919, 0.5495, 0.3487], ["Si", 0.6454, 0.6875, 0.5049], ["O", 0.4307, 0.0969, 0.5743], ["O", 0.2497, 0.0199, 0.4117], ["Si", 0.5565, 0.4084, 0.3819], ["Al", 0.7923, 0.7682, 0.7576], ["Si", 0.7496, 0.3315, 0.5416], ["O", 0.0932, 0.5824, 0.5045], ["O", 0.1289, 0.6136, 0.4067], ["O", 0.4539, 0.2476, 0.3774], ["O", 0.1469, 0.399, 0.4636], ["O", 0.4534, 0.5218, 0.2068], ["Si", 0.5092, 0.6206, 0.6506], ["Si", 0.4745, 0.6296, 0.2483], ["Si", 0.2673, 0.8563, 0.4992], ["O", 0.7388, 0.7181, 0.364], ["Si", 0.78, 0.7716, 0.5992], ["O", 0.4354, 0.0802, 0.7633], ["O", 0.6989, 0.2016, 0.8127], ["O", 0.4484, 0.7422, 0.7658], ["Si", 0.3691, 0.5395, 0.3813], ["O", 0.449, 0.6698, 0.3486], ["Si", 0.2825, 0.0298, 0.7774], ["Si", 0.2661, 0.4479, 0.5907], ["O", 0.8272, 0.6994, 0.2808], ["O", 0.0092, 0.5509, 0.731], ["O", 0.8987, 0.5691, 0.4403], ["Si", 0.011, 0.2923, 0.7891], ["Si", 0.7997, 0.3618, 0.8038], ["O", 0.0506, 0.7396, 0.6691], ["O", 0.199, 0.9073, 0.8148], ["Si", 0.7565, 0.5266, 0.4639], ["Si", 0.1005, 0.4887, 0.7093], ["O", 0.4559, 0.2646, 0.5108], ["O", 0.0791, 0.1616, 0.4925], ["O", 0.2007, 0.9517, 0.7273], ["Al", 0.0206, 0.8079, 0.7189], ["O", 0.4926, 0.8781, 0.3979], ["O", 0.935, 0.5331, 0.9083], ["O", 0.2747, 0.1914, 0.6918], ["O", 0.4875, 0.7219, 0.8557], ["O", 0.8401, 0.9187, 0.6232], ["Si", 0.6548, 0.9215, 0.2583], ["O", 0.1535, 0.4778, 0.5747], ["Al", 0.9018, 0.8737, 0.2719], ["O", 0.9541, 0.95, 0.3321], ["Si", 0.9622, 0.4771, 0.3091], ["Si", 0.1691, 0.1646, 0.8372], ["O", 0.4103, 0.5729, 0.6034], ["O", 0.0319, 0.1897, 0.584], ["Si", 0.9979, 0.6224, 0.3962], ["O", 0.9506, 0.3828, 0.8122], ["Al", 0.1868, 0.5685, 0.4573], ["O", 0.1052, 0.5893, 0.2879], ["O", 0.7833, 0.4689, 0.8362], ["O", 0.6448, 0.1909, 0.5137], ["Si", 0.3991, 0.7473, 0.713], ["O", 0.2384, 0.991, 0.6346], ["O", 0.6454, 0.472, 0.3342], ["O", 0.3259, 0.761, 0.4821], ["O", 0.7492, 0.4558, 0.5141], ["O", 0.1326, 0.8333, 0.4728], ["Si", 0.0381, 0.5046, 0.552], ["Si", 0.073, 0.3045, 0.3506], ["O", 0.3453, 0.8034, 0.3146], ["O", 0.0272, 0.9553, 0.6841], ["Si", 0.4869, 0.1445, 0.5166], ["O", 0.2762, 0.237, 0.8795], ["Si", 0.5634, 0.7819, 0.8059], ["O", 0.8497, 0.6574, 0.7326], ["O", 0.8465, 0.4101, 0.2688], ["O", 0.2544, 0.1498, 0.7933], ["O", 0.4631, 0.4955, 0.686], ["O", 0.403, 0.8898, 0.7041], ["O", 0.2558, 0.7703, 0.2275], ["Al", 0.0346, 0.2624, 0.6396], ["Al", 0.8958, 0.8427, 0.3809], ["Si", 0.9458, 0.6388, 0.6302], ["O", 0.6471, 0.0736, 0.7315], ["O", 0.0284, 0.7815, 0.3872], ["O", 0.1085, 0.3848, 0.7472], ["O", 0.0209, 0.2165, 0.3992], ["O", 0.4517, 0.325, 0.6115], ["O", 0.6491, 0.0477, 0.2338], ["Si", 0.1044, 0.9027, 0.4289], ["Al", 0.5331, 0.2253, 0.62], ["O", 0.3936, 0.0089, 0.4885], ["O", 0.186, 0.0788, 0.5575], ["Si", 0.2595, 0.6905, 0.2744], ["O", 0.0111, 0.588, 0.5918], ["O", 0.8872, 0.7195, 0.6011], ["O", 0.9459, 0.131, 0.6779], ["O", 0.7627, 0.3917, 0.7506], ["O", 0.4678, 0.4804, 0.3903], ["Si", 0.8898, 0.974, 0.6753], ["O", 0.2264, 0.4292, 0.3585], ["H", 0.7036, 0.1355, 0.2477], ["H", 0.3307, 0.8607, 0.2243], ["H", 0.518, 0.4914, 0.2079], ["H", 0.802, 0.4613, 0.2628], ["H", 0.2429, 0.2512, 0.9087], ["H", 0.5361, 0.6937, 0.876], ["H", 0.6591, 0.5281, 0.9085], ["H", 0.9874, 0.591, 0.934]]}, "structure_after_r2scan": {"lattice_angstrom": [[11.424, 0.0, 0.0], [-5.712, 9.894, 0.0], [0.0, 0.0, 28.49]], "sites_fractional": [["W", 0.1248, 0.6876, 0.0618], ["Se", 0.7907, 0.3533, 0.0028], ["Se", 0.7908, 0.353, 0.1204], ["W", 0.2905, 0.0207, 0.0612], ["Se", 0.9583, 0.6889, 0.0038], ["Se", 0.9582, 0.6875, 0.1206], ["W", 0.1232, 0.1866, 0.0613], ["Se", 0.7909, 0.8538, 0.0029], ["Se", 0.7901, 0.8541, 0.1207], ["W", 0.2914, 0.5206, 0.0614], ["Se", 0.9568, 0.1869, 0.0028], ["Se", 0.957, 0.1866, 0.1203], ["W", 0.4574, 0.8542, 0.0606], ["Se", 0.1244, 0.5204, 0.0033], ["Se", 0.1248, 0.5204, 0.1203], ["W", 0.4556, 0.3516, 0.0617], ["Se", 0.1231, 0.0199, 0.0027], ["Se", 0.1245, 0.0211, 0.1203], ["W", 0.624, 0.6883, 0.0616], ["Se", 0.2902, 0.353, 0.0027], ["Se", 0.2891, 0.3527, 0.1199], ["W", 0.7905, 0.0202, 0.0615], ["Se", 0.4578, 0.687, 0.0024], ["Se", 0.4567, 0.6888, 0.1195], ["W", 0.6241, 0.1872, 0.0614], ["Se", 0.2898, 0.8537, 0.0024], ["Se", 0.292, 0.8551, 0.1196], ["W", 0.7924, 0.5201, 0.0617], ["Se", 0.4573, 0.1868, 0.0026], ["Se", 0.457, 0.1861, 0.1203], ["W", 0.9572, 0.8544, 0.062], ["Se", 0.623, 0.5192, 0.0042], ["Se", 0.625, 0.52, 0.1194], ["W", 0.9572, 0.3534, 0.0616], ["Se", 0.6249, 0.0213, 0.0024], ["Se", 0.6231, 0.0196, 0.1198], ["O", 0.751, 0.6561, 0.4712], ["O", 0.2383, 0.8595, 0.5553], ["O", 0.2304, 0.3483, 0.6387], ["O", 0.1086, 0.2474, 0.8236], ["O", 0.9856, 0.3567, 0.3346], ["Si", 0.1312, 0.2539, 0.4451], ["O", 0.7652, 0.6111, 0.9044], ["Si", 0.727, 0.0864, 0.783], ["O", 0.2607, 0.6152, 0.7032], ["O", 0.0683, 0.0047, 0.8526], ["O", 0.622, 0.9112, 0.3155], ["Si", 0.1382, 0.1796, 0.5458], ["Si", 0.2033, 0.0339, 0.681], ["O", 0.9837, 0.8568, 0.7763], ["O", 0.5816, 0.6123, 0.2849], ["O", 0.2852, 0.3391, 0.5516], ["Al", 0.4709, 0.7726, 0.4478], ["O", 0.5462, 0.5386, 0.5283], ["Al", 0.4634, 0.3783, 0.5489], ["O", 0.0391, 0.3986, 0.6636], ["O", 0.693, 0.3125, 0.5928], ["O", 0.8041, 0.9224, 0.2538], ["O", 0.9091, 0.3528, 0.5459], ["O", 0.7485, 0.7808, 0.5478], ["O", 0.5937, 0.7655, 0.4795], ["O", 0.6604, 0.9436, 0.8094], ["O", 0.6536, 0.4194, 0.4283], ["O", 0.8397, 0.5049, 0.6631], ["O", 0.993, 0.9325, 0.4301], ["Si", 0.2697, 0.9991, 0.5794], ["O", 0.3332, 0.5911, 0.2663], ["Al", 0.3702, 0.3373, 0.6619], ["Si", 0.3039, 0.1603, 0.3879], ["O", 0.6637, 0.6588, 0.6314], ["O", 0.3587, 0.6005, 0.4307], ["O", 0.9752, 0.7316, 0.8544], ["Si", 0.8742, 0.5842, 0.8778], ["O", 0.5208, 0.1431, 0.6735], ["O", 0.5494, 0.7872, 0.2325], ["Si", 0.4871, 0.8218, 0.3466], ["Si", 0.8671, 0.5162, 0.719], ["O", 0.0793, 0.2081, 0.3072], ["Si", 0.0998, 0.0781, 0.3069], ["O", 0.8879, 0.1466, 0.7747], ["Si", 0.7067, 0.6245, 0.316], ["O", 0.5122, 0.742, 0.6743], ["O", 0.8024, 0.8705, 0.7159], ["O", 0.6735, 0.7206, 0.7965], ["O", 0.235, 0.1248, 0.3366], ["O", 0.2576, 0.2405, 0.4238], ["O", 0.0794, 0.9997, 0.2581], ["Si", 0.5113, 0.0467, 0.7161], ["Si", 0.057, 0.8719, 0.8279], ["O", 0.9254, 0.5429, 0.3495], ["Si", 0.6529, 0.6833, 0.5057], ["O", 0.4398, 0.0942, 0.5747], ["O", 0.2589, 0.0154, 0.4118], ["Si", 0.5656, 0.4057, 0.3824], ["Al", 0.8032, 0.7652, 0.7591], ["Si", 0.758, 0.3287, 0.5417], ["O", 0.1016, 0.5784, 0.505], ["O", 0.1373, 0.6098, 0.4073], ["O", 0.4635, 0.2444, 0.3782], ["O", 0.1567, 0.3951, 0.4645], ["O", 0.4582, 0.5263, 0.2052], ["Si", 0.5172, 0.617, 0.6508], ["Si", 0.4828, 0.6293, 0.2484], ["Si", 0.2751, 0.8527, 0.4997], ["O", 0.7481, 0.715, 0.3639], ["Si", 0.7884, 0.7661, 0.5998], ["O", 0.4457, 0.0774, 0.7633], ["O", 0.7088, 0.1979, 0.8137], ["O", 0.4595, 0.7396, 0.7651], ["Si", 0.3801, 0.5378, 0.382], ["O", 0.4638, 0.6692, 0.3502], ["Si", 0.2933, 0.0274, 0.7778], ["Si", 0.2734, 0.443, 0.5911], ["O", 0.8386, 0.6961, 0.2815], ["O", 0.0195, 0.5474, 0.7317], ["O", 0.9095, 0.5699, 0.441], ["Si", 0.0208, 0.2884, 0.7897], ["Si", 0.8102, 0.3588, 0.8059], ["O", 0.0595, 0.7358, 0.6696], ["O", 0.2107, 0.9036, 0.8145], ["Si", 0.7661, 0.5244, 0.4639], ["Si", 0.1104, 0.4851, 0.7099], ["O", 0.4646, 0.2616, 0.5112], ["O", 0.0875, 0.1578, 0.4928], ["O", 0.2112, 0.9495, 0.7276], ["Al", 0.0309, 0.805, 0.7194], ["O", 0.5012, 0.8757, 0.3995], ["O", 0.9622, 0.5353, 0.9077], ["O", 0.2845, 0.1885, 0.6924], ["O", 0.4887, 0.717, 0.8542], ["O", 0.8483, 0.913, 0.624], ["Si", 0.6653, 0.9212, 0.26], ["O", 0.1612, 0.473, 0.575], ["Al", 0.9126, 0.8702, 0.2719], ["O", 0.9651, 0.9482, 0.3324], ["Si", 0.9729, 0.4756, 0.3092], ["Si", 0.1802, 0.1618, 0.8382], ["O", 0.4171, 0.5687, 0.604], ["O", 0.0408, 0.1855, 0.5846], ["Si", 0.0066, 0.6189, 0.3962], ["O", 0.9612, 0.3786, 0.813], ["Al", 0.1949, 0.5641, 0.4576], ["O", 0.1149, 0.5927, 0.2893], ["O", 0.7958, 0.4639, 0.8396], ["O", 0.6534, 0.1879, 0.5139], ["Si", 0.4089, 0.7447, 0.7128], ["O", 0.2481, 0.9885, 0.6349], ["O", 0.6524, 0.4693, 0.3346], ["O", 0.3337, 0.7573, 0.4832], ["O", 0.7598, 0.454, 0.5142], ["O", 0.141, 0.8304, 0.4732], ["Si", 0.0457, 0.5, 0.5524], ["Si", 0.0843, 0.3027, 0.3504], ["O", 0.3551, 0.8002, 0.3168], ["O", 0.0372, 0.9525, 0.6844], ["Si", 0.4955, 0.1415, 0.517], ["O", 0.2875, 0.2351, 0.8799], ["Si", 0.5721, 0.7785, 0.8061], ["O", 0.8598, 0.6543, 0.7335], ["O", 0.8597, 0.4063, 0.2684], ["O", 0.2654, 0.1468, 0.794], ["O", 0.4706, 0.4925, 0.6865], ["O", 0.4126, 0.8872, 0.7041], ["O", 0.2677, 0.769, 0.2286], ["Al", 0.0432, 0.2586, 0.6401], ["Al", 0.9052, 0.8394, 0.3804], ["Si", 0.9543, 0.6336, 0.6311], ["O", 0.6574, 0.071, 0.7319], ["O", 0.0387, 0.7781, 0.3868], ["O", 0.118, 0.3806, 0.7475], ["O", 0.0313, 0.2146, 0.3992], ["O", 0.4591, 0.3212, 0.6118], ["O", 0.6633, 0.0488, 0.2357], ["Si", 0.1132, 0.8984, 0.4287], ["Al", 0.5421, 0.2229, 0.6204], ["O", 0.4012, 0.0058, 0.4892], ["O", 0.1949, 0.0755, 0.5578], ["Si", 0.2705, 0.6902, 0.2756], ["O", 0.0192, 0.5827, 0.5926], ["O", 0.895, 0.7134, 0.6018], ["O", 0.9536, 0.1268, 0.6781], ["O", 0.7733, 0.3902, 0.7527], ["O", 0.4767, 0.4767, 0.3924], ["Si", 0.899, 0.9698, 0.676], ["O", 0.2379, 0.4267, 0.3592], ["H", 0.7175, 0.1372, 0.2492], ["H", 0.3513, 0.8487, 0.2205], ["H", 0.525, 0.4991, 0.2022], ["H", 0.8297, 0.4639, 0.2547], ["H", 0.2654, 0.2695, 0.9073], ["H", 0.5343, 0.7002, 0.8793], ["H", 0.6976, 0.5431, 0.9246], ["H", 0.0357, 0.5987, 0.9269]]}, "definitions": "The barrier for holes is the channel's valence edge less the insulator's, and that for electrons is the insulator's conduction edge less the channel's. By our own rule, the glass's valence edge passes over one filled level for every 20 anions, which in oxides usually puts it 0.2 to 0.7 eV under the highest, and with nitrogen can put it further. Its conduction edge passes over up to as many empty levels that are spread over fewer than ten atoms.", "run_times": ["r²SCAN and HSE06 on the channel in our DFT code, 2 runs (3 to 12 atoms): 24 to 45 s each on 16 vCPUs (AMD EPYC, Intel Xeon).", "melt, quench and vibrations of the glass with PET-MAD, 6 runs (116 atoms): 2,184 to 2,346 s each on 4 vCPUs (AMD EPYC).", "r²SCAN relaxation of the glass in our DFT code, 6 runs (116 atoms): 107 to 225 s each on 16 vCPUs (AMD EPYC, Intel Xeon).", "levels of the glass in our DFT code, once with HSE06 and twice with dielectric-dependent PBE0, 6 runs (116 atoms): 189 to 423 s each on 16 vCPUs (AMD EPYC).", "melt and quench of the film with PET-MAD, 16 runs (157 atoms): 2,177 to 3,056 s each on 4 vCPUs (AMD EPYC).", "relaxation of the sheet on the film with PET-MAD and D3, 16 runs (193 atoms): 423 to 910 s each on 4 vCPUs (AMD EPYC).", "r²SCAN+rVV10 relaxation of the stack in our DFT code, 16 runs (193 atoms): 66 to 148 s each on 16 vCPUs (AMD EPYC, Intel Xeon)."]}